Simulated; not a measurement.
{"formula": "Ba2CdB6O12", "space_group": "R-3", "property": "relaxed structure and formation energy", "method": {"name": "r²SCAN", "program": "dft", "known_error": "On oxides and halides in our tests, it missed measured formation enthalpies by 0.07 eV per atom and volumes by 1% on average. Its competing phases and elements may have used any of our builds. Put on one zero, their energies agreed within 0.13 meV per atom in nine of ten, but about one magnetic run in fifty ended in another state."}, "notes": ["A learned potential took the relaxation's first steps, and DFT finished it. No distortion of lower symmetry was looked for, except any that an order of spins or orbitals brings, so the crystal may be unstable against one.", "The hull is built from a list of measured and predicted phases of these elements, in the same method. Most of those were relaxed by a learned potential and then loosely by DFT, which in a few left the potential's cell as it was.", "A label such as O1 counts that element's sites, in the structure's order.", "The formation energy is relative to bcc Ba, hcp Cd, α-rhombohedral B and O₂ molecules.", "Our list of phases has no other structure of this formula, so none was compared.", "The gap in r²SCAN is typically 20 to 30% too narrow, by our tests."], "structure": {"cell": {"a": 7.161, "c": 17.268}, "sites": [["Ba", "6c", 0, 0, 0.2092], ["Cd", "3a", 0, 0, 0], ["B", "18f", 0.0478, 0.2187, 0.5861], ["O", "18f", 0.0008, 0.2488, 0.9141], ["O", "18f", 0.0455, 0.211, 0.4119]], "relaxed_in": "r²SCAN", "before_relaxation": {"source": "a calculated one from the Materials Project", "space_group": "R-3", "cell": {"a": 7.231, "c": 17.81}, "sites": [["Ba", "6c", 0, 0, 0.2085], ["Cd", "3a", 0, 0, 0], ["B", "18f", 0.0473, 0.2181, 0.5856], ["O", "18f", 0.0004, 0.25, 0.9138], ["O", "18f", 0.0451, 0.2103, 0.4125]]}}, "values": {"formation_energy_eV_per_atom": -2.702, "energy_above_hull_meV_per_atom": 0, "cohesive_energy_eV_per_atom": 6.34, "band_gap_eV": 5.14, "gap_is_direct": false, "least_direct_gap_eV": 5.58, "density_g_per_cm3": 4.18, "volume_Å3_per_atom": 12.17, "magnetic_order": "none", "dimensions_of_bonding": 3, "is_polar": false, "nearest_neighbours_Å": {"B–O": 1.32, "Cd–O": 2.32, "Ba–O": 2.77}, "neighbours": {"Ba": "9 O (3 at 2.77, 3 at 2.82 and 3 at 2.96 Å)", "Cd": "6 O at 2.32 Å [CdO₆ octahedron, angles 83 to 97°]", "B": "3 O (1 at 1.32, 1 at 1.40 and 1 at 1.41 Å)", "O1": "1 B at 1.32 Å, 1 Cd at 2.32 Å (B–O–Cd 117°) and 2 Ba at 2.77 and 2.82 Å", "O2": "2 B at 1.40 and 1.41 Å (123° apart) and 1 Ba at 2.96 Å"}, "shortest_distances_of_other_pairs_Å": {"Ba–B": 3.31, "Ba–Cd": 3.61}, "lowest_mixture_of_other_formulas": [{"formula": "BaB2O4", "space_group": "P2_1/c", "share_of_atoms": 0.444, "formation_energy_eV_per_atom": -2.903, "structure_is_from": "our own calculations"}, {"formula": "BaB4O7", "space_group": "Pnma", "share_of_atoms": 0.381, "formation_energy_eV_per_atom": -2.807, "structure_is_from": "the Materials Project"}, {"formula": "Cd3(BO3)2", "space_group": "Pnnm", "share_of_atoms": 0.175, "formation_energy_eV_per_atom": -1.921, "structure_is_from": "the Materials Project"}], "energy_above_that_mixture_meV_per_atom": -7}, "measured": ["Measured: band gap 4.59 eV (powder, UV-vis-NIR diffuse reflectance)."], "notes_on_the_results": {"notes": ["Through its 9 O, Ba shares a face with 1 Cd, edges with 3 Ba and 3 B, and corners with 3 Cd and 6 B. Through its 6 O, Cd shares faces with 2 Ba, and corners with 6 Ba and 6 B. Through its 3 O, B shares an edge with 1 Ba, and corners with 2 Ba, 1 Cd and 2 B (B–O–B 123°).", "The BaB₂O₄ in the mixture lies 8 meV per atom below a measured form, which is in space group R3c (COD 2015570).", "The relaxed crystal is itself among the listed phases, one from the Materials Project, and the Materials Project or the COD lists a sample in its space group.", "No moments survive from a start with parallel spins.", "The band gap is indirect, from the zone-boundary point k = (0, 0.5, 1) to Γ. The least direct gap lies at Γ. Here k is in the reciprocal axes of the conventional cell."]}, "run_times": {"relaxation_and_ground_state": ["The learned potential PET-MAD, first guess at the structure, which DFT may not use (21 atoms): 16 s on 4 vCPUs (Intel Xeon).", "r²SCAN single point (21 atoms, 50 k-points, spin-polarised): 10 s on 4 vCPUs (AMD EPYC).", "r²SCAN single point (21 atoms, 162 k-points): 9 s on 16 vCPUs (AMD EPYC).", "r²SCAN relaxation (21 atoms, 50 k-points, 5 steps): 7 s on 16 vCPUs (AMD EPYC).", "r²SCAN single point with band energies (21 atoms, 50 k-points, bands at 41 k-points): 10 s on 16 vCPUs (AMD EPYC).", "r²SCAN single point with band energies (21 atoms, 50 k-points, bands at 10 k-points): 11 s on 4 vCPUs (AMD EPYC).", "Together these used 9.4 vCPU-minutes."]}}